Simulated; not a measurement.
{"formula": "C6H6N2O2", "space_group": "P2_1/c", "property": "relaxed structure and formation energy", "method": {"name": "r²SCAN+rVV10", "program": "dft", "known_error": "On molecular and organic crystals with hydrogen in our tests, none with a Hubbard U, it put 14 formation energies 0.1 eV per atom below their measured enthalpies, and made volumes 5% too small, on average. Its competing phases and elements may have used any of our builds. Put on one zero, their energies agreed within 0.13 meV per atom in nine of ten, but about one magnetic run in fifty ended in another state."}, "notes": ["The hull is built from a list of measured and predicted phases of these elements, in the same method. Most of those were relaxed by a learned potential and then loosely by DFT, which in a few left the potential's cell as it was.", "The formation energy leaves out zero-point energy, which matters with so much hydrogen, and in our tests those of compounds rich in N–H bonds lay 0.06 to 0.19 eV per atom below their measured enthalpies.", "The cohesive energy is relative to free atoms, and not to free molecules.", "An organic compound can lie far above the hull and still keep, since its bonds change only over high barriers.", "The groups are judged by their atoms' distances, and leave out bonds to metals.", "A label such as C1 counts that element's sites, in the structure's order.", "The formation energy is relative to graphite, H₂ molecules, O₂ molecules and N₂ molecules."], "caution": "Some of these results are doubtful; see the notes after them.", "values": {"formation_energy_eV_per_atom": -0.304, "energy_above_hull_meV_per_atom": 198, "cohesive_energy_eV_per_atom": 5.03, "band_gap_eV": 1.39, "gap_is_direct": false, "least_direct_gap_eV": 1.48, "density_g_per_cm3": 1.61, "volume_Å3_per_atom": 8.92, "magnetic_order": "none", "covalent_groups_of_non_metals_per_formula_unit": {"C6H6N2O2": 1}, "dimensions_of_bonding": 0, "is_polar": false, "nearest_neighbours_Å": {"H–N": 1.02, "C–H": 1.08, "C–O": 1.25, "C–N": 1.32}, "neighbours": {"C1": "1 H at 1.08 Å and 2 C at 1.39 and 1.40 Å (C–C–C 121°)", "C2": "1 O at 1.25 Å and 2 C at 1.40 and 1.51 Å", "C3": "1 N at 1.32 Å and 2 C at 1.39 and 1.51 Å", "H1": "1 C at 1.08 Å", "H2 and H3": "1 N at 1.02 Å, facing 1 O at 1.87 to 1.98 Å (N–H···O 146 to 161°)", "O": "1 C at 1.25 Å", "N": "2 H at 1.02 Å (122° apart) and 1 C at 1.32 Å"}, "lowest_mixture_of_other_formulas": [{"formula": "NH4CH2O2N", "space_group": "Ibam", "share_of_atoms": 0.688, "formation_energy_eV_per_atom": -0.731, "structure_is_from": "the Materials Project"}, {"formula": "C", "share_of_atoms": 0.312}], "energy_above_that_mixture_meV_per_atom": 198}, "measured": ["Measured at 295 K: a = 5.253 Å, b = 5.321 Å, c = 11.134 Å and β = 105.51° (Sieuw et al., Chemical Science, 2018; COD 1550022). The relaxed volume is 4.8% smaller. In the measured cell, the relaxed fractional coordinates put every atom but H within 0.12 Å of its measured place, and every H within 0.38 Å. A measured place of H is often rough, above all where it was found with X-rays, which hardly see H and put it too near the atom that it is bonded to. One C atom's nearest N in the measured crystal lies at 1.29 Å, and in the relaxed one those two lie 1.32 Å apart. Either the calculation or the measurement may be at fault, since published coordinates are often much less sure than the cell.", "Measured: volume 9.68 Å³/atom (diffraction).", "Measured: volume 9.77 Å³/atom (298 K, diffraction).", "Measured: volume 8.98 Å³/atom (100 K, diffraction)."], "structure": {"cell": {"a": 5.124, "b": 5.291, "c": 10.949, "beta": 106}, "sites": [["C", "4e", 0.0074, 0.0198, 0.1327], ["C", "4e", 0.1902, 0.1327, 0.9475], ["C", "4e", 0.1919, 0.1526, 0.0856], ["H", "4e", 0.0108, 0.0377, 0.2317], ["H", "4e", 0.3988, 0.1811, 0.7508], ["H", "4e", 0.4964, 0.0941, 0.6124], ["O", "4e", 0.3692, 0.2476, 0.4133], ["N", "4e", 0.38, 0.1976, 0.6555]], "relaxed_in": "r²SCAN+rVV10", "before_relaxation": {"source": "a measured one from the Crystallography Open Database", "space_group": "P2_1/c", "cell": {"a": 5.253, "b": 5.321, "c": 11.134, "beta": 105.51}, "sites": [["C", "4e", 0.0114, 0.0173, 0.1292], ["C", "4e", 0.1788, 0.1385, 0.9443], ["C", "4e", 0.1864, 0.1539, 0.0828], ["H", "4e", 0.0217, 0.0307, 0.2164], ["H", "4e", 0.407, 0.208, 0.7295], ["H", "4e", 0.4273, 0.0769, 0.6125], ["O", "4e", 0.3503, 0.2405, 0.4111], ["N", "4e", 0.3589, 0.1939, 0.6487]]}}, "notes_on_the_results": {"notes": ["DFT reaches this structure both by itself and after a learned potential has taken the relaxation's first steps. No distortion of lower symmetry was looked for, except any that an order of spins or orbitals brings, so the crystal may be unstable against one.", "The strongest bonds, judged by their lengths, form separate C₆H₆O₂N₂ groups, and the shortest contact between those is H–O at 1.87 Å. Between atoms other than H it is O–N at 2.85 Å.", "Another structure of this formula, a measured one (COD 2006588) in space group P2_1/c too, made of separate C₆H₆O₂N₂ molecules whose atoms are bonded differently, lies 41 meV per atom below the crystal. That structure has a formation energy of −0.344 eV per atom and 8.7 Å³ per atom, and is listed with 64 atoms in its primitive cell. On its own mesh of k-points, that structure's gap is 2.9 eV in r²SCAN+rVV10.", "The relaxed crystal is itself among the listed phases, and the Materials Project or the COD lists a sample in its space group.", "No moments survive from a start with parallel spins.", "The band gap is indirect, from a point near k = (0.38, 0.38, −0.33) to the zone-boundary point k = (0.5, 0, 0). The least direct gap lies at a point near k = (0.5, 0.36, 0). Here k is in the reciprocal axes of the conventional cell.", "In our tests on crystals of molecules, so narrow a gap in r²SCAN+rVV10 was typically 25 to 40% narrower than HSE06's, which may itself be too narrow."]}, "run_times": {"relaxation_and_ground_state": ["The learned potential PET-MAD, first guess at the structure, which DFT may not use (32 atoms): 26 s on 4 vCPUs (AMD EPYC).", "r²SCAN+rVV10 single point, 2 runs (32 atoms, spin-polarised): 7 s (32 k-points) and 7 s (36 k-points) on 16 vCPUs (AMD EPYC).", "r²SCAN+rVV10 relaxation, 5 runs (32 atoms): from 6 s (36 k-points, 2 steps) to 17 s (32 k-points, 15 steps) on 16 vCPUs (AMD EPYC), summing to 52 s.", "r²SCAN+rVV10 single point with band energies, 3 runs (32 atoms, 36 k-points): from 5 s (bands at 17 k-points) to 8 s (bands at 97 k-points) on 16 vCPUs (AMD EPYC), summing to 20 s.", "Together these used 25 vCPU-minutes."]}}